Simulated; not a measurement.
{"material": "amorphous Nb₂Si₂O₉ on InGaSb₂", "family": "amorphous insulators on silicon, germanium and other cubic channels", "design": {"channel": "InGaSb2", "host": "Si", "guest": "Nb", "share": 0.5, "nitrogen": 0}, "what": "one periodic stack of amorphous Nb₂Si₂O₉ and InGaSb₂(001), with two interfaces", "formula": "Ga24In24Nb26O129Sb40Si26", "method": "A stack is periodic, with two abrupt interfaces on InGaSb₂(001), and has no native oxide, interlayer, hydrogen or fixed charge. Both of the channel's faces end in Ga and In. The insulator has just enough extra anions to take the electrons of the faces' cut bonds. The channel is an unstrained, ordered cell of eight atoms, and not a random alloy. The insulator was melted and quenched between the faces by the learned potential PET-MAD, with every mass set to 25 u, under restraints that keep the channel whole, its back bonds free of anions, the anions apart and the film unpolarised. Then r²SCAN relaxed it for up to about eight steps at one k-point, with the channel's inner planes held, and lined up the two sides by the potentials at their atoms. The insulator's edges are medians over 6 cells of the glass alone, which PET-MAD quenched and r²SCAN relaxed. They are from PBE0 with 1/ε∞ of exact exchange, in one snapshot of PET-MAD's zero-point and 300 K vibrations. The channel's edges are HSE06's at r²SCAN's lattice, with the valence edge raised as spin–orbit coupling raises r²SCAN's. The code is our DFT code, but for the channel's lattice and spin–orbit shift and the glass's ε∞, which are VASP's.", "check_against_measurements": {"summary": "This method failed its check, against internal photoemission from one group on 12 channels and photoemission from seven groups on silicon. Between channels, a change in the insulator's conduction edge over the channel's valence edge was 0.68 eV off (root mean square), where 0.5 was allowed and predicting no change gives 0.70. A change of insulator was 0.69 eV off for electrons, against 0.64, and 0.87 for holes, against 0.92. Without silica, both were about twice as far off as predicting no change. Against internal photoemission, the conduction edges of insulators other than silica lay 0.5 eV too low on silicon, on average, and 0.5 eV too high on germanium. Barriers for holes were 0.7 eV too high on average, and Al₂O₃'s and HfO₂'s on silicon 0.9 to 2.3 eV too high. Nine of the alloy channels weren't compared, SiGe among them. The channel's gap, which the barrier for electrons subtracts, is unchecked, as are the density, the permittivity and the bonds.", "properties": {}}, "caveats": ["The potential feels no long-range field, and it sets where the ions near the interface end up, and so the interface's dipole. Melting eight pairs again in r²SCAN moved their mean barriers by up to 0.7 eV, and the standard errors leave that out.", "A stack has a gap if r²SCAN gives it over 0.3 eV at its one k-point. The others are averaged in, and the mean is unsound if they are the majority.", "By our own rule, a cell is partly crystallised if its cations' strongest Bragg peak is over half a perfect crystal's. Glassy ones have 0.15 to 0.4 of it, and some lie between.", "The hybrid's gaps of these glasses can miss those of real films by about 2 eV either way. Silica's is 9.9 eV against a measured 8.9 (Afanas'ev and Stesmans, 2000)."], "caution": "Some of these results are doubtful; see the notes after them.", "this_stack": {"electron_barrier_ev": 1.369, "hole_barrier_ev": 5.21, "r2scan_gap_at_one_k_point_ev": 0.04}, "mean_of_all_stacks": {"electron_barrier_ev": 2.028, "hole_barrier_ev": 4.547, "percent_with_a_gap": 90.0}, "partly_crystallised": false, "strongest_bragg_peak_of_the_cations": 0.164, "mean_atom_of_the_channel_faces": {"bonds_to_insulator_anions": 2.062, "bonds_to_insulator_cations": 0.0, "bonds_along_the_face": 0.0, "share_with_under_four_bonds": 0.188}, "largest_force_left_ev_angstrom": 0.126, "quench_ps": 13.8, "structure_from_learned_potential": {"lattice_angstrom": [[12.697, 0.0, 0.0], [0.0, 12.697, 0.0], [0.0, 0.0, 35.713]], "sites_fractional": [["Ga", 0.9819, 0.9727, 0.4464], ["In", 0.2256, 0.2362, 0.4351], ["Ga", 0.0255, 0.597, 0.4659], ["In", 0.2512, 0.7487, 0.437], ["Ga", 0.5349, 0.0407, 0.4489], ["In", 0.732, 0.2335, 0.4387], ["Ga", 0.4882, 0.5464, 0.4441], ["In", 0.7269, 0.7226, 0.4205], ["Sb", 0.0981, 0.3882, 0.4031], ["Sb", 0.3931, 0.127, 0.401], ["Sb", 0.11, 0.8742, 0.3982], ["Sb", 0.3809, 0.632, 0.39], ["Sb", 0.6014, 0.3845, 0.4046], ["Sb", 0.8914, 0.1219, 0.4012], ["Sb", 0.6047, 0.8878, 0.3977], ["Sb", 0.9077, 0.609, 0.3988], ["Ga", 0.0048, 0.2518, 0.357], ["In", 0.2527, 0.001, 0.3569], ["Ga", 0.9994, 0.7482, 0.3542], ["In", 0.2418, 0.4889, 0.3558], ["Ga", 0.5019, 0.2559, 0.3563], ["In", 0.7537, 0.0023, 0.3565], ["Ga", 0.5034, 0.7577, 0.3526], ["In", 0.7471, 0.4914, 0.3579], ["Sb", 0.1164, 0.125, 0.3111], ["Sb", 0.3836, 0.375, 0.3111], ["Sb", 0.1164, 0.625, 0.3111], ["Sb", 0.3836, 0.875, 0.3111], ["Sb", 0.6164, 0.125, 0.3111], ["Sb", 0.8836, 0.375, 0.3111], ["Sb", 0.6164, 0.625, 0.3111], ["Sb", 0.8836, 0.875, 0.3111], ["Ga", 0.0, 0.0, 0.2667], ["In", 0.25, 0.25, 0.2667], ["Ga", 0.0, 0.5, 0.2667], ["In", 0.25, 0.75, 0.2667], ["Ga", 0.5, 0.0, 0.2667], ["In", 0.75, 0.25, 0.2667], ["Ga", 0.5, 0.5, 0.2667], ["In", 0.75, 0.75, 0.2667], ["Sb", 0.1164, 0.375, 0.2222], ["Sb", 0.3836, 0.125, 0.2222], ["Sb", 0.1164, 0.875, 0.2222], ["Sb", 0.3836, 0.625, 0.2222], ["Sb", 0.6164, 0.375, 0.2222], ["Sb", 0.8836, 0.125, 0.2222], ["Sb", 0.6164, 0.875, 0.2222], ["Sb", 0.8836, 0.625, 0.2222], ["Ga", 0.0, 0.25, 0.1778], ["In", 0.25, 0.0, 0.1778], ["Ga", 0.0, 0.75, 0.1778], ["In", 0.25, 0.5, 0.1778], ["Ga", 0.5, 0.25, 0.1778], ["In", 0.75, 0.0, 0.1778], ["Ga", 0.5, 0.75, 0.1778], ["In", 0.75, 0.5, 0.1778], ["Sb", 0.1164, 0.125, 0.1333], ["Sb", 0.3836, 0.375, 0.1333], ["Sb", 0.1164, 0.625, 0.1333], ["Sb", 0.3836, 0.875, 0.1333], ["Sb", 0.6164, 0.125, 0.1333], ["Sb", 0.8836, 0.375, 0.1333], ["Sb", 0.6164, 0.625, 0.1333], ["Sb", 0.8836, 0.875, 0.1333], ["Ga", 0.9975, 0.0016, 0.0892], ["In", 0.2469, 0.2549, 0.0894], ["Ga", 0.9863, 0.5124, 0.092], ["In", 0.2536, 0.743, 0.0894], ["Ga", 0.4997, 0.0013, 0.0915], ["In", 0.7463, 0.2537, 0.0868], ["Ga", 0.5094, 0.4952, 0.0882], ["In", 0.7528, 0.7439, 0.0879], ["Sb", 0.1051, 0.3862, 0.0515], ["Sb", 0.3869, 0.1275, 0.0497], ["Sb", 0.1108, 0.865, 0.0482], ["Sb", 0.3794, 0.6228, 0.0408], ["Sb", 0.6001, 0.363, 0.0423], ["Sb", 0.8917, 0.1289, 0.0449], ["Sb", 0.612, 0.8781, 0.0465], ["Sb", 0.8983, 0.6393, 0.0434], ["Ga", 0.9747, 0.2884, 0.0052], ["In", 0.2617, 0.9842, 0.012], ["Ga", 0.0472, 0.7874, 0.9845], ["In", 0.2126, 0.5163, 0.0021], ["Ga", 0.5084, 0.1815, 0.9927], ["In", 0.725, 0.035, 0.0077], ["Ga", 0.4527, 0.7964, 0.0075], ["In", 0.7803, 0.4674, 0.02], ["O", 0.5508, 0.2332, 0.8544], ["Si", 0.983, 0.3288, 0.5827], ["O", 0.7435, 0.5489, 0.8272], ["O", 0.4556, 0.1342, 0.7318], ["O", 0.932, 0.4463, 0.8696], ["O", 0.3949, 0.0795, 0.6534], ["O", 0.7092, 0.6782, 0.5392], ["O", 0.7658, 0.5296, 0.9025], ["O", 0.5498, 0.8718, 0.9426], ["O", 0.282, 0.7087, 0.6684], ["Si", 0.3055, 0.5885, 0.6779], ["O", 0.8926, 0.6508, 0.8641], ["O", 0.0968, 0.831, 0.7193], ["Nb", 0.7276, 0.3085, 0.7179], ["Nb", 0.2879, 0.7528, 0.561], ["Si", 0.3084, 0.8236, 0.6519], ["O", 0.0939, 0.8505, 0.942], ["O", 0.4969, 0.7082, 0.5702], ["Si", 0.4892, 0.6362, 0.824], ["Si", 0.8886, 0.5479, 0.892], ["O", 0.1452, 0.4813, 0.9462], ["O", 0.3813, 0.5833, 0.7149], ["Nb", 0.2064, 0.618, 0.8564], ["Nb", 0.5678, 0.7657, 0.9083], ["O", 0.9808, 0.475, 0.4887], ["Si", 0.2899, 0.1527, 0.6509], ["Si", 0.2711, 0.5578, 0.4943], ["O", 0.2801, 0.9889, 0.9204], ["Si", 0.173, 0.8559, 0.8316], ["Nb", 0.8612, 0.4189, 0.5099], ["O", 0.3701, 0.5101, 0.4717], ["O", 0.5773, 0.1492, 0.7916], ["O", 0.5327, 0.49, 0.7518], ["O", 0.6545, 0.871, 0.5585], ["Nb", 0.1776, 0.9765, 0.7049], ["Nb", 0.6644, 0.4694, 0.8696], ["O", 0.101, 0.8632, 0.8679], ["O", 0.3929, 0.8681, 0.5404], ["O", 0.7374, 0.4771, 0.7246], ["O", 0.9312, 0.3639, 0.6224], ["O", 0.9763, 0.7108, 0.4908], ["O", 0.5588, 0.4401, 0.9049], ["Nb", 0.9861, 0.3363, 0.7644], ["Nb", 0.0022, 0.0004, 0.7786], ["O", 0.3569, 0.1404, 0.8268], ["O", 0.036, 0.3597, 0.8134], ["O", 0.3701, 0.3536, 0.7471], ["O", 0.3413, 0.2628, 0.6693], ["Nb", 0.8732, 0.5532, 0.7278], ["Nb", 0.4243, 0.9685, 0.9311], ["O", 0.8947, 0.3207, 0.5505], ["O", 0.4066, 0.8738, 0.6763], ["O", 0.3662, 0.5272, 0.6449], ["Si", 0.754, 0.7919, 0.5555], ["Si", 0.1856, 0.0697, 0.9324], ["Si", 0.1383, 0.5132, 0.7286], ["O", 0.9138, 0.4674, 0.7694], ["O", 0.2695, 0.3449, 0.976], ["O", 0.6458, 0.1702, 0.0006], ["Si", 0.0515, 0.9109, 0.9059], ["O", 0.0574, 0.2742, 0.961], ["O", 0.3485, 0.3966, 0.9118], ["O", 0.4305, 0.5128, 0.5727], ["O", 0.2081, 0.2764, 0.5491], ["Nb", 0.4807, 0.1042, 0.8394], ["O", 0.8881, 0.7012, 0.71], ["O", 0.2289, 0.5215, 0.7603], ["O", 0.637, 0.9511, 0.7675], ["O", 0.1035, 0.3455, 0.8856], ["Nb", 0.6508, 0.901, 0.8208], ["Nb", 0.5182, 0.8606, 0.5801], ["O", 0.5881, 0.0157, 0.6908], ["O", 0.1679, 0.1639, 0.4796], ["Si", 0.1614, 0.181, 0.5745], ["O", 0.2087, 0.899, 0.6595], ["O", 0.2216, 0.1879, 0.919], ["O", 0.1708, 0.5014, 0.837], ["O", 0.6827, 0.0119, 0.8456], ["O", 0.0613, 0.049, 0.7348], ["O", 0.0428, 0.5986, 0.7334], ["O", 0.5625, 0.8408, 0.6296], ["O", 0.0995, 0.6514, 0.9758], ["Si", 0.1881, 0.3998, 0.5568], ["O", 0.2639, 0.986, 0.4977], ["Nb", 0.7647, 0.5919, 0.59], ["O", 0.7942, 0.7411, 0.5952], ["Nb", 0.6542, 0.2729, 0.8199], ["O", 0.4013, 0.551, 0.8081], ["O", 0.0663, 0.418, 0.5689], ["Si", 0.4069, 0.857, 0.8436], ["Si", 0.5274, 0.5872, 0.5606], ["O", 0.0811, 0.0352, 0.9087], ["Nb", 0.4391, 0.5291, 0.9115], ["O", 0.5003, 0.6566, 0.9346], ["O", 0.2657, 0.6323, 0.5933], ["O", 0.7157, 0.7529, 0.9206], ["O", 0.8712, 0.3711, 0.9896], ["O", 0.9453, 0.2338, 0.858], ["Nb", 0.5973, 0.0722, 0.7418], ["O", 0.2795, 0.9614, 0.7354], ["O", 0.9529, 0.5694, 0.9302], ["O", 0.3658, 0.8797, 0.9799], ["O", 0.4722, 0.2893, 0.9627], ["O", 0.5941, 0.4254, 0.8206], ["Nb", 0.3796, 0.5006, 0.7586], ["O", 0.9231, 0.8947, 0.9018], ["O", 0.3069, 0.6584, 0.5189], ["O", 0.1496, 0.0798, 0.5482], ["Nb", 0.8332, 0.6769, 0.8158], ["O", 0.7511, 0.5135, 0.4949], ["O", 0.1757, 0.606, 0.4659], ["O", 0.5632, 0.5719, 0.5175], ["O", 0.2579, 0.4264, 0.5935], ["O", 0.6241, 0.5484, 0.5882], ["O", 0.1674, 0.8082, 0.5551], ["Nb", 0.4967, 0.9685, 0.6523], ["Si", 0.8745, 0.7851, 0.4886], ["O", 0.5674, 0.3076, 0.7021], ["O", 0.1134, 0.925, 0.7991], ["O", 0.1195, 0.6409, 0.8987], ["Si", 0.9027, 0.1641, 0.8233], ["O", 0.7825, 0.1955, 0.8146], ["O", 0.4157, 0.4944, 0.9647], ["O", 0.8708, 0.2947, 0.7327], ["O", 0.4206, 0.7438, 0.8235], ["O", 0.7269, 0.3395, 0.863], ["Si", 0.8557, 0.4208, 0.6513], ["O", 0.8483, 0.5213, 0.5591], ["Si", 0.3712, 0.9182, 0.4974], ["O", 0.5848, 0.6411, 0.7947], ["O", 0.7777, 0.81, 0.8161], ["O", 0.1689, 0.0682, 0.9765], ["O", 0.4882, 0.941, 0.8232], ["O", 0.9197, 0.4725, 0.6868], ["Nb", 0.8226, 0.8484, 0.9368], ["O", 0.6118, 0.625, 0.4549], ["O", 0.2041, 0.1105, 0.6805], ["O", 0.4727, 0.0459, 0.8887], ["O", 0.35, 0.8261, 0.609], ["O", 0.9012, 0.7899, 0.9741], ["O", 0.4981, 0.9997, 0.5983], ["O", 0.2899, 0.902, 0.8373], ["O", 0.054, 0.9932, 0.4891], ["O", 0.7695, 0.338, 0.668], ["O", 0.4273, 0.838, 0.8883], ["Si", 0.3818, 0.3705, 0.9559], ["O", 0.0468, 0.2199, 0.5903], ["O", 0.8798, 0.8731, 0.4562], ["Si", 0.0779, 0.587, 0.9371], ["O", 0.7657, 0.7153, 0.4778], ["O", 0.7737, 0.6249, 0.7658], ["O", 0.6462, 0.116, 0.4606], ["O", 0.0912, 0.3912, 0.7333], ["O", 0.474, 0.9886, 0.4902], ["O", 0.4599, 0.069, 0.9636], ["O", 0.217, 0.4684, 0.5203], ["O", 0.9237, 0.8911, 0.7583], ["O", 0.5367, 0.6013, 0.8653], ["O", 0.1832, 0.7321, 0.8211], ["O", 0.6083, 0.8002, 0.8576], ["O", 0.6865, 0.3461, 0.7703], ["O", 0.9225, 0.0379, 0.8238], ["O", 0.2409, 0.163, 0.6099], ["O", 0.7971, 0.5249, 0.6358], ["Nb", 0.9911, 0.7591, 0.7408], ["Nb", 0.66, 0.5117, 0.7762], ["Si", 0.6759, 0.6176, 0.4969], ["O", 0.9611, 0.702, 0.791], ["Si", 0.0053, 0.3482, 0.8576], ["Si", 0.3318, 0.5261, 0.6008], ["O", 0.7086, 0.1592, 0.7288], ["O", 0.7624, 0.9635, 0.9562], ["O", 0.3604, 0.824, 0.4679], ["O", 0.3352, 0.6008, 0.8832], ["Nb", 0.165, 0.3188, 0.9332], ["O", 0.9742, 0.1836, 0.7844], ["Nb", 0.4324, 0.2647, 0.711], ["O", 0.846, 0.8366, 0.5295], ["O", 0.8182, 0.3151, 0.4791], ["O", 0.1954, 0.5287, 0.6885], ["Si", 0.1576, 0.0558, 0.503]]}, "structure_after_r2scan": {"lattice_angstrom": [[12.697, 0.0, 0.0], [0.0, 12.697, 0.0], [0.0, 0.0, 35.713]], "sites_fractional": [["Ga", 0.9746, 0.9672, 0.4448], ["In", 0.2242, 0.2324, 0.4356], ["Ga", 0.0218, 0.5934, 0.4631], ["In", 0.2505, 0.7445, 0.4351], ["Ga", 0.5292, 0.0412, 0.4492], ["In", 0.7295, 0.2265, 0.4387], ["Ga", 0.4888, 0.5402, 0.4409], ["In", 0.7256, 0.7248, 0.4196], ["Sb", 0.0967, 0.3828, 0.4036], ["Sb", 0.3916, 0.1298, 0.4009], ["Sb", 0.1096, 0.8729, 0.3981], ["Sb", 0.3805, 0.6304, 0.3882], ["Sb", 0.6025, 0.3799, 0.4046], ["Sb", 0.8898, 0.1203, 0.4011], ["Sb", 0.6013, 0.8877, 0.3984], ["Sb", 0.9039, 0.6132, 0.3976], ["Ga", 0.0039, 0.2502, 0.3564], ["In", 0.2525, 0.0012, 0.3571], ["Ga", 0.9998, 0.7493, 0.3533], ["In", 0.2387, 0.4854, 0.3559], ["Ga", 0.5015, 0.256, 0.3555], ["In", 0.7519, 0.0004, 0.3565], ["Ga", 0.5034, 0.7582, 0.3521], ["In", 0.746, 0.4896, 0.3578], ["Sb", 0.1164, 0.125, 0.3111], ["Sb", 0.3836, 0.375, 0.3111], ["Sb", 0.1164, 0.625, 0.3111], ["Sb", 0.3836, 0.875, 0.3111], ["Sb", 0.6164, 0.125, 0.3111], ["Sb", 0.8836, 0.375, 0.3111], ["Sb", 0.6164, 0.625, 0.3111], ["Sb", 0.8836, 0.875, 0.3111], ["Ga", 0.0, 0.0, 0.2667], ["In", 0.25, 0.25, 0.2667], ["Ga", 0.0, 0.5, 0.2667], ["In", 0.25, 0.75, 0.2667], ["Ga", 0.5, 0.0, 0.2667], ["In", 0.75, 0.25, 0.2667], ["Ga", 0.5, 0.5, 0.2667], ["In", 0.75, 0.75, 0.2667], ["Sb", 0.1164, 0.375, 0.2222], ["Sb", 0.3836, 0.125, 0.2222], ["Sb", 0.1164, 0.875, 0.2222], ["Sb", 0.3836, 0.625, 0.2222], ["Sb", 0.6164, 0.375, 0.2222], ["Sb", 0.8836, 0.125, 0.2222], ["Sb", 0.6164, 0.875, 0.2222], ["Sb", 0.8836, 0.625, 0.2222], ["Ga", 0.0, 0.25, 0.1778], ["In", 0.25, 0.0, 0.1778], ["Ga", 0.0, 0.75, 0.1778], ["In", 0.25, 0.5, 0.1778], ["Ga", 0.5, 0.25, 0.1778], ["In", 0.75, 0.0, 0.1778], ["Ga", 0.5, 0.75, 0.1778], ["In", 0.75, 0.5, 0.1778], ["Sb", 0.1164, 0.125, 0.1333], ["Sb", 0.3836, 0.375, 0.1333], ["Sb", 0.1164, 0.625, 0.1333], ["Sb", 0.3836, 0.875, 0.1333], ["Sb", 0.6164, 0.125, 0.1333], ["Sb", 0.8836, 0.375, 0.1333], ["Sb", 0.6164, 0.625, 0.1333], ["Sb", 0.8836, 0.875, 0.1333], ["Ga", 0.9968, 0.0024, 0.0895], ["In", 0.2491, 0.2529, 0.089], ["Ga", 0.9885, 0.51, 0.0914], ["In", 0.2547, 0.7419, 0.0892], ["Ga", 0.5003, 0.0007, 0.0911], ["In", 0.7451, 0.2546, 0.0871], ["Ga", 0.5084, 0.4955, 0.0884], ["In", 0.7537, 0.7427, 0.0879], ["Sb", 0.1044, 0.3818, 0.05], ["Sb", 0.3901, 0.1271, 0.0478], ["Sb", 0.11, 0.8651, 0.0483], ["Sb", 0.3782, 0.6227, 0.0383], ["Sb", 0.5991, 0.366, 0.0411], ["Sb", 0.8892, 0.1278, 0.0441], ["Sb", 0.615, 0.8792, 0.0449], ["Sb", 0.8974, 0.6365, 0.0426], ["Ga", 0.9689, 0.2872, 0.0046], ["In", 0.2612, 0.9833, 0.0121], ["Ga", 0.0456, 0.7836, 0.9858], ["In", 0.2092, 0.5154, 0.0012], ["Ga", 0.5107, 0.1852, 0.9907], ["In", 0.7254, 0.0345, 0.0051], ["Ga", 0.4521, 0.7994, 0.0081], ["In", 0.7778, 0.4686, 0.0175], ["O", 0.5445, 0.2294, 0.8487], ["Si", 0.9843, 0.3241, 0.5797], ["O", 0.7439, 0.537, 0.8231], ["O", 0.4611, 0.1287, 0.7286], ["O", 0.9244, 0.432, 0.8692], ["O", 0.3832, 0.0562, 0.6521], ["O", 0.7035, 0.6725, 0.5375], ["O", 0.7585, 0.5217, 0.8987], ["O", 0.5505, 0.8737, 0.9407], ["O", 0.2624, 0.6953, 0.6633], ["Si", 0.2983, 0.5785, 0.6737], ["O", 0.8925, 0.6366, 0.8614], ["O", 0.1043, 0.8242, 0.7204], ["Nb", 0.7288, 0.2981, 0.7132], ["Nb", 0.2808, 0.7422, 0.5576], ["Si", 0.2959, 0.8111, 0.6491], ["O", 0.0969, 0.8502, 0.9443], ["O", 0.4918, 0.7002, 0.5672], ["Si", 0.4908, 0.6293, 0.8186], ["Si", 0.8832, 0.5364, 0.8903], ["O", 0.1403, 0.4782, 0.9437], ["O", 0.3767, 0.5819, 0.7101], ["Nb", 0.1935, 0.6219, 0.855], ["Nb", 0.5702, 0.7668, 0.9069], ["O", 0.9786, 0.473, 0.4876], ["Si", 0.2866, 0.1395, 0.6471], ["Si", 0.2697, 0.5506, 0.4903], ["O", 0.279, 0.9874, 0.9195], ["Si", 0.1787, 0.8583, 0.8315], ["Nb", 0.8599, 0.4142, 0.5081], ["O", 0.3688, 0.5036, 0.4679], ["O", 0.5794, 0.1372, 0.7885], ["O", 0.5375, 0.4898, 0.744], ["O", 0.6474, 0.8649, 0.556], ["Nb", 0.1744, 0.9739, 0.7025], ["Nb", 0.6581, 0.4614, 0.8655], ["O", 0.1216, 0.8618, 0.8711], ["O", 0.3855, 0.86, 0.5379], ["O", 0.743, 0.4661, 0.7213], ["O", 0.9403, 0.3644, 0.62], ["O", 0.9751, 0.7067, 0.4894], ["O", 0.5536, 0.432, 0.9007], ["Nb", 0.9862, 0.3218, 0.7623], ["Nb", 0.0006, 0.9943, 0.7783], ["O", 0.3537, 0.1294, 0.8224], ["O", 0.0288, 0.3481, 0.8123], ["O", 0.3795, 0.3476, 0.7404], ["O", 0.3453, 0.2476, 0.6637], ["Nb", 0.8784, 0.5444, 0.7263], ["Nb", 0.4231, 0.9681, 0.9304], ["O", 0.8912, 0.3166, 0.5495], ["O", 0.3966, 0.8514, 0.6744], ["O", 0.3614, 0.5185, 0.641], ["Si", 0.7482, 0.7862, 0.5534], ["Si", 0.1867, 0.07, 0.9323], ["Si", 0.1397, 0.4968, 0.7263], ["O", 0.9169, 0.4574, 0.767], ["O", 0.2671, 0.3475, 0.9731], ["O", 0.6484, 0.1654, 0.9915], ["Si", 0.0584, 0.9073, 0.9071], ["O", 0.0521, 0.2699, 0.9598], ["O", 0.3477, 0.3935, 0.9081], ["O", 0.429, 0.5039, 0.5697], ["O", 0.2068, 0.2654, 0.5443], ["Nb", 0.4773, 0.0966, 0.8364], ["O", 0.8965, 0.6946, 0.7093], ["O", 0.2323, 0.5058, 0.7573], ["O", 0.6472, 0.9426, 0.7657], ["O", 0.0998, 0.3385, 0.8837], ["Nb", 0.657, 0.8922, 0.8188], ["Nb", 0.5102, 0.8531, 0.5763], ["O", 0.5798, 0.9938, 0.6898], ["O", 0.1563, 0.1486, 0.476], ["Si", 0.1602, 0.172, 0.5708], ["O", 0.2001, 0.8906, 0.6577], ["O", 0.2213, 0.1877, 0.9181], ["O", 0.1502, 0.5108, 0.8336], ["O", 0.6917, 0.0001, 0.8447], ["O", 0.0586, 0.0378, 0.7333], ["O", 0.0484, 0.5858, 0.7318], ["O", 0.5514, 0.8247, 0.6266], ["O", 0.0935, 0.6465, 0.9749], ["Si", 0.189, 0.3893, 0.5523], ["O", 0.2531, 0.9709, 0.4947], ["Nb", 0.7617, 0.5879, 0.5888], ["O", 0.7873, 0.7383, 0.5936], ["Nb", 0.6512, 0.2651, 0.8153], ["O", 0.4043, 0.546, 0.801], ["O", 0.0677, 0.4103, 0.5639], ["Si", 0.4135, 0.8507, 0.8408], ["Si", 0.5258, 0.5793, 0.5582], ["O", 0.0812, 0.0332, 0.9094], ["Nb", 0.4344, 0.5247, 0.9057], ["O", 0.5007, 0.6525, 0.928], ["O", 0.2596, 0.6192, 0.5888], ["O", 0.7173, 0.7552, 0.9192], ["O", 0.8699, 0.3721, 0.9872], ["O", 0.9412, 0.221, 0.8572], ["Nb", 0.6006, 0.0599, 0.739], ["O", 0.2816, 0.9662, 0.7308], ["O", 0.9463, 0.5616, 0.9284], ["O", 0.3684, 0.8815, 0.9786], ["O", 0.4695, 0.2913, 0.9605], ["O", 0.5918, 0.4165, 0.815], ["Nb", 0.3821, 0.4944, 0.7524], ["O", 0.9323, 0.8861, 0.8999], ["O", 0.3048, 0.6516, 0.515], ["O", 0.1453, 0.0694, 0.5456], ["Nb", 0.8343, 0.6626, 0.8132], ["O", 0.7486, 0.5064, 0.493], ["O", 0.1732, 0.5995, 0.463], ["O", 0.5616, 0.5628, 0.5154], ["O", 0.2582, 0.4127, 0.5895], ["O", 0.6216, 0.5422, 0.5865], ["O", 0.1588, 0.7937, 0.5517], ["Nb", 0.4882, 0.9471, 0.6514], ["Si", 0.8722, 0.7793, 0.4872], ["O", 0.5728, 0.2986, 0.6953], ["O", 0.1155, 0.9319, 0.8015], ["O", 0.1124, 0.6419, 0.8987], ["Si", 0.8991, 0.1535, 0.8219], ["O", 0.7823, 0.1904, 0.8104], ["O", 0.4133, 0.4966, 0.9593], ["O", 0.8719, 0.2831, 0.7318], ["O", 0.4254, 0.7383, 0.82], ["O", 0.7205, 0.3311, 0.8588], ["Si", 0.8607, 0.4164, 0.6487], ["O", 0.8447, 0.5191, 0.5576], ["Si", 0.366, 0.9128, 0.4949], ["O", 0.5886, 0.6335, 0.7902], ["O", 0.7801, 0.7958, 0.8137], ["O", 0.1721, 0.071, 0.9763], ["O", 0.4949, 0.9344, 0.8202], ["O", 0.9239, 0.4666, 0.6845], ["Nb", 0.8272, 0.8487, 0.935], ["O", 0.6093, 0.6226, 0.4533], ["O", 0.1943, 0.1061, 0.6758], ["O", 0.469, 0.042, 0.8853], ["O", 0.3385, 0.8161, 0.6063], ["O", 0.9006, 0.7897, 0.9731], ["O", 0.4914, 0.9873, 0.5976], ["O", 0.2983, 0.8988, 0.8333], ["O", 0.0426, 0.9807, 0.4889], ["O", 0.7788, 0.328, 0.6646], ["O", 0.4301, 0.8346, 0.8856], ["Si", 0.3792, 0.3717, 0.9528], ["O", 0.0477, 0.2147, 0.5873], ["O", 0.8728, 0.866, 0.4542], ["Si", 0.0705, 0.5831, 0.9364], ["O", 0.7648, 0.7078, 0.4768], ["O", 0.7754, 0.6143, 0.7619], ["O", 0.6404, 0.1148, 0.4626], ["O", 0.0917, 0.3767, 0.7311], ["O", 0.4649, 0.99, 0.4904], ["O", 0.4548, 0.0747, 0.9599], ["O", 0.2199, 0.4589, 0.5165], ["O", 0.931, 0.8777, 0.7591], ["O", 0.5333, 0.5855, 0.859], ["O", 0.1784, 0.7354, 0.8187], ["O", 0.6097, 0.7915, 0.8553], ["O", 0.6832, 0.3356, 0.7653], ["O", 0.9132, 0.0265, 0.8222], ["O", 0.242, 0.1519, 0.6054], ["O", 0.797, 0.5186, 0.6341], ["Nb", 0.0001, 0.7476, 0.7404], ["Nb", 0.6601, 0.5023, 0.771], ["Si", 0.6738, 0.6108, 0.4948], ["O", 0.9636, 0.6851, 0.7893], ["Si", 0.9999, 0.3364, 0.8565], ["Si", 0.3283, 0.5152, 0.5969], ["O", 0.7087, 0.1457, 0.7239], ["O", 0.7701, 0.9662, 0.9531], ["O", 0.3644, 0.8202, 0.4647], ["O", 0.3287, 0.5936, 0.8765], ["Nb", 0.1582, 0.316, 0.9323], ["O", 0.9757, 0.1686, 0.7838], ["Nb", 0.4382, 0.2544, 0.7049], ["O", 0.8416, 0.8307, 0.528], ["O", 0.8209, 0.3094, 0.4775], ["O", 0.1947, 0.5104, 0.6858], ["Si", 0.1483, 0.0428, 0.5006]]}, "definitions": "The barrier for holes is the channel's valence edge less the insulator's, and that for electrons is the insulator's conduction edge less the channel's. By our own rule, the glass's valence edge passes over one filled level for every 20 anions, which in oxides usually puts it 0.2 to 0.7 eV under the highest, and with nitrogen can put it further. Its conduction edge passes over up to as many empty levels that are spread over fewer than ten atoms.", "notes_on_the_results": {"caveats": ["The channel has next to no gap in this calculation, and any that the real one has would lower the barrier for electrons."]}, "run_times": ["r²SCAN and HSE06 on the channel's crystal in our DFT code (8 atoms): 296 s on 16 vCPUs (Intel Xeon).", "melt, quench and vibrations of the glass with PET-MAD, 6 runs (104 atoms): 958 to 1,610 s each on 4 vCPUs (AMD EPYC, Intel Xeon).", "r²SCAN relaxation of the glass in our DFT code, 6 runs (104 atoms): 196 to 941 s each on 16 vCPUs (AMD EPYC, Intel Xeon).", "levels of the glass in our DFT code, once with HSE06 and twice with dielectric-dependent PBE0, 6 runs (104 atoms): 243 to 630 s each on 16 vCPUs (AMD EPYC, Intel Xeon).", "melt and quench of the insulator on the channel with PET-MAD, 10 runs (269 atoms): 855 to 1,498 s each on 16 vCPUs (AMD EPYC, Intel Xeon).", "r²SCAN relaxation of the stack in our DFT code, 10 runs (269 atoms): 431 to 799 s each on 16 vCPUs (AMD EPYC, Intel Xeon)."]}